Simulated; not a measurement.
{"formula": "AgZnGa2", "space_group": "Pmna", "property": "relaxed structure and formation energy", "method": {"name": "r²SCAN", "program": "dft", "known_error": "On alloys and other crystals with few anions or none in our tests, it missed measured formation enthalpies by 0.05 eV per atom and volumes by 1.5% on average. Its competing phases and elements may have used any of our builds. Put on one zero, their energies agreed within 0.13 meV per atom in nine of ten, but about one magnetic run in fifty ended in another state."}, "notes": ["A learned potential took the relaxation's first steps, and DFT finished it. No distortion of lower symmetry was looked for, except any that an order of spins or orbitals brings, so the crystal may be unstable against one.", "The hull is built from a list of measured and predicted phases of these elements, in the same method. Most of those were relaxed by a learned potential and then loosely by DFT, which in a few left the potential's cell as it was.", "In our tests the cohesive energies of 22 transition metals missed by 0.4 eV per atom on average, and a compound carries its elements' errors in proportion.", "The states at the Fermi level are averaged over about 0.1 eV.", "The formation energy is relative to fcc Ag, hcp Zn and α-Ga.", "Our list of phases has no other structure of this formula, so none was compared."], "structure": {"cell": {"a": 9.06, "b": 4.586, "c": 3.292}, "sites": [["Ag", "2a", 0, 0, 0], ["Zn", "2c", 0.5, 0.5, 0], ["Ga", "4g", 0.25, 0.2544, 0.25]], "relaxed_in": "r²SCAN", "before_relaxation": {"source": "a calculated one from the Alexandria database", "space_group": "Pmna", "cell": {"a": 9.265, "b": 4.73, "c": 3.23}, "sites": [["Ag", "2a", 0, 0, 0], ["Zn", "2c", 0.5, 0.5, 0], ["Ga", "4g", 0.25, 0.2541, 0.25]]}}, "values": {"formation_energy_eV_per_atom": 0.081, "energy_above_hull_meV_per_atom": 106, "cohesive_energy_eV_per_atom": 2.42, "band_gap_eV": 0.0, "states_at_fermi_level_per_eV_per_atom": 0.3, "unenhanced_sommerfeld_coefficient_mJ_per_K2_per_mol_of_atoms": 0.72, "density_g_per_cm3": 7.59, "volume_Å3_per_atom": 17.1, "magnetic_order": "none", "dimensions_of_bonding": 3, "is_polar": false, "nearest_neighbours_Å": {"Zn–Ga": 2.66, "Ag–Ga": 2.68}, "neighbours": {"Ag": "4 Ga at 2.68 Å, 4 Zn at 2.82 Å and 2 Ag at 3.29 Å", "Zn": "4 Ga at 2.66 Å, 4 Ag at 2.82 Å and 2 Zn at 3.29 Å", "Ga": "2 Zn at 2.66 Å, 2 Ag at 2.68 Å and 6 Ga (2 at 2.79, 2 at 2.86 and 2 at 3.29 Å)"}, "lowest_mixture_of_other_formulas": [{"formula": "Ga", "share_of_atoms": 0.489}, {"formula": "Ag6Zn7", "space_group": "R-3m", "share_of_atoms": 0.443, "formation_energy_eV_per_atom": -0.052, "structure_is_from": "Alexandria"}, {"formula": "Ag4ZnGa", "space_group": "Pnma", "share_of_atoms": 0.068, "formation_energy_eV_per_atom": -0.036, "structure_is_from": "Alexandria"}], "energy_above_that_mixture_meV_per_atom": 106}, "notes_on_the_results": {"notes": ["No lower state came from starting with parallel spins."]}, "run_times": {"relaxation_and_ground_state": ["The learned potential PET-MAD, first guess at the structure, which DFT may not use (8 atoms): 10 s on 4 vCPUs (AMD EPYC).", "r²SCAN single point, 5 runs (8 atoms): from 11 s (64 k-points, spin-polarised) to 21 s (640 k-points) on 4 vCPUs, summing to 77 s.", "r²SCAN relaxation, 2 runs (8 atoms): 7 s (288 k-points, 5 steps) and 17 s (640 k-points, 7 steps) on 16 vCPUs (AMD EPYC).", "r²SCAN single point with band energies (8 atoms, 324 k-points, bands at 269 k-points): 13 s on 16 vCPUs (AMD EPYC).", "Together these used 16 vCPU-minutes."]}}